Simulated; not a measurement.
{"formula": "Sr2Pd4Bi3", "space_group": "Cmce", "property": "Bader charges", "method": {"name": "r²SCAN, with Bader's analysis of the density", "program": "our DFT code", "known_error": "In our tests on over 100 crystals, our DFT code's and VASP's mean charges of an element differed by 0.01 e in the median, and by about 0.3 e at most, in perchlorates, where our DFT code's match a calculation with all the electrons."}, "notes": ["Sites are numbered by element in the order of the structure's list, and are given only where an element's atoms differ by 0.05 e or more.", "A Bader charge is not an oxidation state: in a salt it's usually smaller, and in an alloy it also counts how the atoms share the space.", "Our own script averages the atoms' charges, and gives any maximum of the density on a bond between two like atoms of a non-metal or metalloid to those atoms.", "Electrons between the atoms, as in an electride, count as an atom's unless the density has a maximum there.", "The values leave out spin–orbit coupling."], "structure": {"cell": {"a": 6.582, "b": 17.105, "c": 7.602}, "sites": [["Sr", "8f", 0, 0.101, 0.414], ["Pd", "8e", 0.25, 0.4256, 0.25], ["Pd", "8f", 0, 0.1664, 0.0061], ["Bi", "4a", 0, 0, 0], ["Bi", "8e", 0.25, 0.259, 0.25]], "relaxed_in": "r²SCAN", "starting_structure": "a calculated one from the Alexandria database"}, "values": {"mean_charges_e": {"Sr": 1.38, "Pd": -0.63, "Bi": -0.08}, "charges_of_unlike_sites_e": {"Bi1": -0.21, "Bi2": -0.02}, "mean_basin_volumes_Å3": {"Sr": 19.5, "Pd": 22.9, "Bi": 27.8}}, "ground_state": {"method": "r²SCAN", "program": "our DFT code", "energy_above_hull_meV_per_atom": 45, "magnetic_order": "none"}, "run_times": {"this_property": ["Our DFT code, r²SCAN single point with Bader charges (18 atoms, 216 k-points): 35 s on 16 vCPUs (Intel Xeon)."]}}